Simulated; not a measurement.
{"formula": "Gd3Ni13B2", "space_group": "P6/mmm", "property": "relaxed structure and formation energy", "method": {"name": "r²SCAN", "program": "dft", "known_error": "On magnetic metals in our tests, it missed measured formation enthalpies by 0.08 eV per atom and volumes by 2% on average. Its competing phases and elements may have used any of our builds. Put on one zero, their energies agreed within 0.13 meV per atom in nine of ten, but about one magnetic run in fifty ended in another state."}, "notes": ["A learned potential took the relaxation's first steps, and DFT finished it. No distortion of lower symmetry was looked for, except any that an order of spins or orbitals brings, so the crystal may be unstable against one.", "The hull is built from a list of measured and predicted phases of these elements, in the same method. Most of those were relaxed by a learned potential and then loosely by DFT, which in a few left the potential's cell as it was.", "In our tests the cohesive energies of 22 transition metals missed by 0.4 eV per atom on average, and a compound carries its elements' errors in proportion.", "The states at the Fermi level are averaged over about 0.1 eV.", "A label such as Gd1 counts that element's sites, in the structure's order.", "Our list of phases has no other structure of this formula, so none was compared.", "r²SCAN can give a metal moments that are too large, or that the real one lacks, and can choose the wrong order."], "structure": {"cell": {"a": 4.931, "c": 10.804}, "sites": [["Gd", "1a", 0, 0, 0], ["Gd", "2e", 0, 0, 0.3275], ["Ni", "3g", 0.5, 0, 0.5], ["Ni", "4h", "1/3", "2/3", 0.3197], ["Ni", "6i", 0.5, 0, 0.1336], ["B", "2c", "1/3", "2/3", 0]], "relaxed_in": "r²SCAN", "before_relaxation": {"source": "a calculated one from the Open Quantum Materials Database", "space_group": "P6/mmm", "cell": {"a": 4.971, "c": 10.931}, "sites": [["Gd", "1a", 0, 0, 0], ["Gd", "2e", 0, 0, 0.3273], ["Ni", "3g", 0.5, 0, 0.5], ["Ni", "4h", "1/3", "2/3", 0.3189], ["Ni", "6i", 0.5, 0, 0.1328], ["B", "2c", "1/3", "2/3", 0]]}}, "values": {"formation_energy_eV_per_atom": -0.38, "energy_above_hull_meV_per_atom": 3, "cohesive_energy_eV_per_atom": 5.1, "band_gap_eV": 0.0, "states_at_fermi_level_per_eV_per_atom": 0.54, "unenhanced_sommerfeld_coefficient_mJ_per_K2_per_mol_of_atoms": 1.27, "density_g_per_cm3": 9.17, "volume_Å3_per_atom": 12.64, "magnetic_order": "ferrimagnetic", "kind_of_order_is_decided_in_this_method": true, "net_moment_μB_per_formula_unit": 19.1, "dimensions_of_bonding": 3, "is_polar": false, "nearest_neighbours_Å": {"Ni–B": 2.03, "Ni–Ni": 2.41, "Gd–B": 2.85, "Gd–Ni": 2.85}, "neighbours": {"Gd1": "6 B at 2.85 Å, 12 Ni at 2.86 Å and 2 Gd at 3.54 Å", "Gd2": "18 Ni (6 at 2.85, 6 at 3.09 and 6 at 3.24 Å) and 2 Gd at 3.54 and 3.73 Å", "Ni1": "8 Ni (4 at 2.41 and 4 at 2.47 Å) and 4 Gd at 3.09 Å [icosahedron]", "Ni2": "9 Ni (3 at 2.41, 3 at 2.46 and 3 at 2.85 Å) and 3 Gd at 2.85 Å", "Ni3": "2 B at 2.03 Å (89° apart), 6 Ni (2 at 2.46 and 4 at 2.47 Å) and 4 Gd (2 at 2.86 and 2 at 3.24 Å) [1 more Ni at 2.89 Å]", "B": "6 Ni at 2.03 Å and 3 Gd at 2.85 Å [BNi₆Gd₃ tricapped trigonal prism]"}, "lowest_mixture_of_other_formulas": [{"formula": "GdNi4B", "space_group": "P6/mmm", "share_of_atoms": 0.667, "formation_energy_eV_per_atom": -0.437, "structure_is_from": "the Materials Project"}, {"formula": "GdNi5", "space_group": "P6/mmm", "share_of_atoms": 0.333, "formation_energy_eV_per_atom": -0.274, "structure_is_from": "the Materials Project"}], "energy_above_that_mixture_meV_per_atom": 3}, "notes_on_the_results": {"notes": ["The formation energy is relative to ferromagnetic hcp Gd, ferromagnetic fcc Ni and α-rhombohedral B.", "The relaxed crystal is itself among the listed phases, one built by analogy."]}, "run_times": {"relaxation_and_ground_state": ["r²SCAN single point, 7 runs (18 atoms, spin-polarised): from 26 s (75 k-points) to 41 s (196 k-points, light settings) on 4 vCPUs (AMD EPYC), summing to 3.5 min.", "r²SCAN single point, 9 runs (spin-polarised): from 12 s (18 atoms, 196 k-points, light settings) to 89 s (36 atoms, 96 k-points, light settings) on 16 vCPUs (AMD EPYC), summing to 4.0 min.", "r²SCAN relaxation (18 atoms, 256 k-points, spin-polarised, 5 steps): 25 s on 16 vCPUs (AMD EPYC).", "r²SCAN single point, 3 runs (36 atoms, 96 k-points, spin-polarised, light settings): 2.6 to 2.9 min each on 16 vCPUs (AMD EPYC), summing to 8.2 min.", "r²SCAN single point with band energies (18 atoms, 500 k-points, bands at 104 k-points, spin-polarised): 41 s on 16 vCPUs (AMD EPYC).", "Together these used 3.8 vCPU-hours."]}}